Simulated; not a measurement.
{"formula": "C3H9F6N3O2V2", "space_group": "P222_1", "property": "surface energy and band edges", "of": {"face": "(1 1 0)", "termination": "HF, with HF at 0.14 Å and H2F at 0.41 Å beneath it as cut"}, "method": {"name": "r²SCAN+U+rVV10 (U = 1 eV on V) on a slab, with HSE06 for the band edges that are marked so", "program": "dft", "known_error": "Magnets with a gap are untested, and on ten faces of other crystals ionisation energies were on average 0.8 eV too low in r²SCAN and 0.4 eV off in HSE06, and up to 1.7 and 1.1 too low. No slab in those tests had a U."}, "notes": ["The slab was started in the crystal's magnetic order, and no other was tried at the face.", "The band edges are the crystal's own, and leave out the face's states in the gap.", "Layers, chains or molecules can stay where the learned potential left them, with forces under the limit, so the outer atoms' moves are unsure.", "The moments are sizes, for each element's outermost atoms, however deep those lie. Each is within a sphere whose radius is about 0.4 of its atom's shortest bond, so a change in that bond at the face changes the value by that alone.", "The cut parts a slightly buckled plane of atoms, and a face that ends in the whole plane can have very different values.", "The cut breaks 2.7 V–F (1.94 to 1.95 Å) bonds per nm², besides 2.7 H–F (1.69 to 1.88 Å) contacts and 1.3 H···F (1.81 Å) hydrogen bonds, for the two new faces together.", "The slab is bare and stoichiometric. A learned potential (PET-OMat) chose its cut and starting positions, from which r²SCAN+U+rVV10 relaxed it, with its middle held. A reconstruction may have been missed.", "The remaining notes are on the crystal's structure and ground state.", "r²SCAN+U+rVV10 can choose the wrong magnetic order, or give one to a crystal that really has none.", "A U can give moments to a compound with one d electron that really has none, as it does the metal SrVO₃, and VO₂, whose ions really pair."], "caution": "Some of these results are doubtful; see the notes after them.", "structure": {"cell": {"a": 3.84, "b": 6.513, "c": 19.643}, "sites": [["V", "4e", 0.4289, 0.4347, 0.0821], ["C", "2c", 0, 0.1993, 0.25], ["C", "4e", 0.1011, 0.1239, 0.7216], ["O", "4e", 0.4337, 0.4825, 0.8417], ["N", "2a", 0.939, 0, 0], ["N", "4e", 0.1598, 0.0782, 0.2948], ["H", "2c", 0, 0.3645, 0.25], ["H", "4e", 0.096, 0.0424, 0.04], ["H", "4e", 0.2133, 0.2481, 0.6927], ["H", "4e", 0.2162, 0.1218, 0.5132], ["H", "4e", 0.3097, 0.1242, 0.3353], ["F", "4e", 0.0701, 0.4121, 0.4331], ["F", "4e", 0.4286, 0.144, 0.096], ["F", "4e", 0.435, 0.3219, 0.9744]], "relaxed_in": "r²SCAN+U+rVV10 (U = 1 eV on V)", "starting_structure": "a measured one from the Crystallography Open Database", "slab": {"atoms": 300, "thickness_A": 19.8, "surface_cell": {"a": 7.56, "b": 19.64, "gamma": 90.0}}}, "values": {"surface_energy_J_per_m2": null, "ionisation_energy_eV": 6.23, "electron_affinity_eV": 3.59, "ionisation_energy_hse06_eV": 7.37, "electron_affinity_hse06_eV": 2.97, "gap_at_face_eV": 1.86, "filled_surface_states_above_valence_top_eV": 0.47, "empty_surface_states_below_conduction_bottom_eV": 0.31, "tensile_surface_stress_averaged_over_directions_N_per_m": -0.1, "outer_atoms_move_out_from_slab_middle_A": {"H": 0.25, "F": -0.2}, "moment_within_spheres_of_topmost_atoms_μB": {"V": 0.72}, "their_moment_within_spheres_in_the_crystal_μB": {"V": 0.73}}, "ground_state": {"method": "r²SCAN+U+rVV10", "program": "dft", "energy_above_hull_meV_per_atom": 105, "magnetic_order": "antiferromagnetic"}, "notes_on_the_results": {"notes": ["Relaxed in a learned potential, the crystal would itself distort in this face's cell. That may have lowered the surface energy by up to 0.13 J/m², so it isn't given as a value. The slab's free planes may have distorted too, so its other values are less sure.", "Relaxing moves O atoms by up to 1.3 Å, so the values are of a face that has rearranged, and may no longer end as it was cut.", "In HSE06 the crystal and the slab may have their open shells in different states, so its band edges are less sure.", "In the slab's middle, the orbitals that have a U started from the crystal's own filling. Near its faces they went on from a thinner slab's, which had started from that too. The free atoms were slightly shaken. Some or all of the outer V ions ended in another filling than the crystal's. The outer ions' other fillings weren't searched, and one may lie lower."]}, "run_times": {"this_property": ["The learned potential PET-OMat, first guess at the structure, which DFT may not use (100 atoms): 35 s on 4 vCPUs (AMD EPYC).", "The learned potential PET-OMat, screening and relaxations of candidate slabs, 3 runs: from 19 s (at most 96 atoms) to 34 min (at most 200 atoms, 5 faces) on 16 vCPUs, summing to 51 min.", "r²SCAN+U+rVV10 relaxation in a fixed cell, 5 runs (spin-polarised): from 3.1 min (100 atoms, 24 k-points, 7 steps) to 15 min (200 atoms, 3 k-points, cell with vacuum, 17 steps) on 16 vCPUs (Intel Xeon), summing to 45 min.", "r²SCAN+U+rVV10 relaxation in a fixed cell (300 atoms, 3 k-points, spin-polarised, cell with vacuum, 8 steps): 7.7 min on 32 vCPUs (Intel Xeon).", "r²SCAN+U+rVV10 single point, 8 runs (spin-polarised): from 79 s (100 atoms, 24 k-points) to 13 min (300 atoms, 6 k-points, cell with vacuum) on 16 vCPUs (Intel Xeon), summing to 42 min.", "r²SCAN+U+rVV10 single point with band energies, 3 runs (spin-polarised): from 34 s (100 atoms, 12 k-points, bands at 1 k-point) to 21 min (300 atoms, 6 k-points, bands at 11 k-points, cell with vacuum) on 16 vCPUs (Intel Xeon), summing to 41 min.", "HSE06 single point with band energies (100 atoms, 9 k-points, bands at 1 k-point, spin-polarised): 2.6 min on 32 vCPUs (AMD EPYC).", "HSE06 single point, 2 runs (200 atoms, 2 k-points, spin-polarised, cell with vacuum): 1.7 to 2.2 h each on 32 vCPUs (Intel Xeon).", "Together these used 179 vCPU-hours.", "These runs were for 2 cuts of its faces together."]}}